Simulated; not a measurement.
{"formula": "HgHfGeO5", "space_group": "C2/c", "property": "band gap", "method": {"name": "HSE06, without phonons or spin–orbit coupling, but for the values that name the coupling", "program": "dft", "known_error": "In our tests on 31 oxides and halides of Zn, Cd, Ga, In, Ge, Sn or Sb, HSE06's gap was nearly always narrower than the measured one, by 0.55 eV on average."}, "notes": ["The change that spin–orbit coupling makes to the gap is from HSE06 made self-consistent with it.", "Coordinates of k are in the reciprocal axes of the conventional cell."], "structure": {"cell": {"a": 7.437, "b": 8.835, "c": 7.809, "beta": 117.03}, "sites": [["Hg", "4e", 0, 0.3201, 0.25], ["Hf", "4a", 0, 0, 0], ["Ge", "4e", 0, 0.6674, 0.25], ["O", "4e", 0, 0.0812, 0.25], ["O", "8f", 0.0623, 0.2193, 0.603], ["O", "8f", 0.1886, 0.4646, 0.8852]], "relaxed_in": "r²SCAN", "starting_structure": "a calculated one from the Alexandria database"}, "values": {"band_gap_eV": 3.53, "gap_type": "indirect", "valence_top_at": "zone-boundary point k = (0.5, 0.5, −0.5)", "conduction_bottom_at": "Γ", "least_direct_gap_eV": 3.62, "least_direct_gap_at": "Γ", "band_gap_with_spin_orbit_eV": 3.51, "least_direct_gap_with_spin_orbit_eV": 3.59}, "ground_state": {"method": "r²SCAN", "program": "dft", "energy_above_hull_meV_per_atom": 48, "band_gap_eV": 2.42, "band_gap_with_spin_orbit_eV": 2.4, "magnetic_order": "none"}, "run_times": {"this_property": ["HSE06 single point with band energies, 2 runs (16 atoms): 23 s (3×3×3 k-mesh, bands at 1 k-point) and 30 s (45 k-points, bands at 5 k-points) on 16 vCPUs (Intel Xeon).", "HSE06+SOC single point with band energies (16 atoms, 3×3×3 k-mesh, bands at 1 k-point): 79 s on 32 vCPUs (Intel Xeon).", "Together these used 56 vCPU-minutes."]}}